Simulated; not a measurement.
{"formula": "Cs3WF8", "space_group": "I-42m", "property": "relaxed structure and formation energy", "method": {"name": "r²SCAN+U (U = 3 eV on W)", "program": "dft", "known_error": "On oxides and halides with a U in our tests, it missed measured formation enthalpies by 0.03 eV per atom and volumes by 1% on average. Its competing phases and elements may have used any of our builds. Put on one zero, their energies agreed within 0.13 meV per atom in nine of ten, but about one magnetic run in fifty ended in another state."}, "notes": ["A learned potential took the relaxation's first steps, and DFT finished it. No distortion of lower symmetry was looked for, except any that an order of spins or orbitals brings, so the crystal may be unstable against one.", "The values with spin–orbit coupling rest on a further run, with no atom moved and the spins started along c. All the others leave it out.", "The hull is built from a list of measured and predicted phases of these elements, in the same method. Most of those were relaxed by a learned potential and then loosely by DFT, which in a few left the potential's cell as it was.", "The energies of the metals with a U, and of O₂, F₂ and Cl₂, each have a shift that is fitted to measured formation enthalpies.", "In our tests on fluorides of Cr and Co, the method favoured the metal's higher valence by about 0.2 eV per metal atom, which bears on the energy above the hull.", "A label such as Cs1 counts that element's sites, in the structure's order.", "The formation energy is relative to bcc Cs, W's fitted energy and F₂'s fitted energy.", "Our list of phases has no other structure of this formula, so none was compared.", "The formation energy isn't corrected for spin–orbit coupling.", "The gap in r²SCAN+U may be too narrow, but a U on Mo or W can also open a gap in a crystal that is really a metal.", "The magnetic orders were compared without spin–orbit coupling, which is strong on W, and can change which is lowest.", "r²SCAN+U can choose the wrong magnetic order, or give one to a crystal that really has none.", "A U can give moments to a compound with one d electron that really has none, as it does the metal SrVO₃, and VO₂, whose ions really pair."], "caution": "Some of these results are doubtful; see the notes after them.", "values": {"formation_energy_eV_per_atom": -3.003, "energy_above_hull_meV_per_atom": 0, "band_gap_eV": 3.53, "gap_is_direct": false, "least_direct_gap_eV": 3.66, "density_g_per_cm3": 5.28, "volume_Å3_per_atom": 19.24, "magnetic_order": "ferromagnetic", "kind_of_order_is_decided_in_this_method": false, "net_moment_μB_per_formula_unit": 1.0, "band_gap_with_spin_orbit_eV": 3.43, "dimensions_of_bonding": 3, "is_polar": false, "nearest_neighbours_Å": {"W–F": 1.99, "Cs–F": 2.93}, "neighbours": {"Cs1": "8 F at 3.16 Å", "Cs2": "8 F (4 at 2.93 and 4 at 3.08 Å) [4 more F at 3.87 Å]", "W": "8 F (4 at 1.99 and 4 at 2.03 Å) [WF₈ triangular dodecahedron]", "F1": "1 W at 1.99 Å and 3 Cs (2 at 2.93 and 1 at 3.16 Å)", "F2": "1 W at 2.03 Å and 3 Cs (2 at 3.08 and 1 at 3.16 Å)"}, "lowest_mixture_of_other_formulas": [{"formula": "Cs2WF7", "space_group": "C2/c", "share_of_atoms": 0.833, "formation_energy_eV_per_atom": -3.002, "structure_is_from": "Alexandria"}, {"formula": "CsF", "space_group": "Fm-3m", "share_of_atoms": 0.167, "formation_energy_eV_per_atom": -2.867, "structure_is_from": "the Materials Project"}], "energy_above_that_mixture_meV_per_atom": -23}, "structure": {"cell": {"a": 7.121, "c": 9.104}, "sites": [["Cs", "2a", 0, 0, 0], ["Cs", "4d", 0, 0.5, 0.25], ["W", "2b", 0, 0, 0.5], ["F", "8i", 0.1161, 0.1161, 0.3225], ["F", "8i", 0.1923, 0.1923, 0.5659]], "relaxed_in": "r²SCAN+U (U = 3 eV on W)", "before_relaxation": {"source": "a calculated one from the Alexandria database", "space_group": "I-42m", "cell": {"a": 7.168, "c": 9.569}, "sites": [["Cs", "2a", 0, 0, 0], ["Cs", "4d", 0, 0.5, 0.25], ["W", "2b", 0, 0, 0.5], ["F", "8i", 0.1182, 0.1182, 0.3267], ["F", "8i", 0.1949, 0.1949, 0.5635]]}}, "notes_on_the_results": {"notes": ["The lowest orders that were compared lie within 1 meV per magnetic atom of each other, so in this method the crystal would order only below about 10 K, if at all, unless other pairs of spins couple more strongly.", "The relaxed crystal is itself among the listed phases, one from Alexandria.", "The magnetic order is undecided, since the lowest states are too close to rank with confidence.", "The gap depends on the order: in r²SCAN+U and on the same k-points, another state, with opposed spins and no net moment, has a gap that is 0.11 eV wider.", "Occupations of the d shells' natural orbitals, out of 1 for each spin, with U = 3 eV on W: W, majority 0.98, 0.29 × 2, 0.28 × 2 and minority 0.28, 0.27 × 2, 0.25, 0.16.", "The electrons with a U may settle in several states, and this is the lowest that a search found in this cell.", "The band gap is indirect, from the zone-boundary point k = (0.5, 0.5, 0.5) to the zone-boundary point k = (0, 0, 1). Both edges of the gap belong to the majority spin. The least direct gap within one spin lies at the zone-boundary point k = (0, 0, 1). Here k is in the reciprocal axes of the conventional cell."]}, "run_times": {"relaxation_and_ground_state": ["The learned potential PET-MAD, first guess at the structure, which DFT may not use (12 atoms): 10 s on 4 vCPUs (Intel Xeon).", "r²SCAN+U single point, 10 runs: from 5 s (12 atoms, 3×3×3 k-mesh, light settings) to 34 s (12 atoms, 192 k-points, spin-polarised) on 4 vCPUs, summing to 2.5 min.", "r²SCAN+U single point (24 atoms, 96 k-points, spin-polarised): 48 s on 16 vCPUs (Intel Xeon).", "r²SCAN+U search for the lowest filling of the orbitals, 2 runs (12 atoms, 16 k-points, spin-polarised, light settings): 11 s each on 4 vCPUs.", "r²SCAN+U relaxation (12 atoms, 75 k-points, spin-polarised, 5 steps): 12 s on 16 vCPUs (AMD EPYC).", "r²SCAN+U single point with band energies (12 atoms, 192 k-points, bands at 35 k-points, spin-polarised): 14 s on 16 vCPUs (AMD EPYC).", "r²SCAN+U single point with band energies, 2 runs (12 atoms, bands at 13 k-points, spin-polarised): 10 s (3×3×3 k-mesh) and 20 s (192 k-points) on 4 vCPUs (AMD EPYC).", "r²SCAN+U+SOC single point with band energies (12 atoms, 3×3×3 k-mesh, bands at 13 k-points): 15 s on 16 vCPUs (AMD EPYC).", "Together these used 38 vCPU-minutes."]}}